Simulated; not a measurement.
{"formula": "La6YIn2", "space_group": "C2/m", "property": "electric field gradients and quadrupole couplings", "method": {"name": "r²SCAN", "program": "dft", "known_error": "In our tests on 74 crystals, 83 quadrupole couplings of various elements lay typically 10% from the measured ones, and within 25% four times in five, though small ones can be far off."}, "notes": ["The gradients are for atoms at rest. Vzz is the tensor's principal value of largest size. A coupling is the size of eQVzz/h, for the isotope's tabulated quadrupole moment Q (Stone, IAEA, INDC(NDS)-0833, 2021). A site's number counts its element's sites in the structure's order.", "Spin–orbit coupling is left out, which can move the gradients at and beside In. In our tests it moved some heavy elements' by next to nothing, and Bi's in Bi₂Se₃ by over half.", "At La1, La2, La3 and Y, a coarser mesh of k-points may change the gradient by up to a quarter, or by 0.04 × 10²¹ V/m² where it is small."], "values": {"sites": {"La1": {"Vzz_1e21_V_per_m2": 12.2, "asymmetry": 0.24, "isotope": "139La", "quadrupole_coupling_size_MHz": 61.0, "highest_NQR_line_MHz": 13.0}, "La2": {"Vzz_1e21_V_per_m2": 13.7, "asymmetry": 0.7, "isotope": "139La", "quadrupole_coupling_size_MHz": 68.2, "highest_NQR_line_MHz": 13.9}, "La3": {"Vzz_1e21_V_per_m2": -8.11, "asymmetry": 0.76, "isotope": "139La", "quadrupole_coupling_size_MHz": 40.4, "highest_NQR_line_MHz": 8.11}, "Y": {"Vzz_1e21_V_per_m2": 4.04, "asymmetry": 0.04}, "In": {"Vzz_1e21_V_per_m2": 4.73, "asymmetry": 0.72, "Vzz_axis": "towards a neighbouring La", "isotope": "115In", "quadrupole_coupling_size_MHz": 88.4, "highest_NQR_line_MHz": 14.1}}}, "structure": {"cell": {"a": 15.908, "b": 4.752, "c": 8.381, "beta": 110.06}, "sites": [["La", "4i", 0.0938, 0, 0.6402], ["La", "4i", 0.2204, 0, 0.3464], ["La", "4i", 0.3194, 0, -0.0011], ["Y", "2a", 0, 0, 0], ["In", "4i", 0.4433, 0, 0.6969]], "relaxed_in": "r²SCAN", "starting_structure": "a calculated one from the Alexandria database"}, "ground_state": {"method": "r²SCAN", "program": "dft", "energy_above_hull_meV_per_atom": 64, "magnetic_order": "none"}, "notes_on_the_results": {"notes": ["By Löwdin's projections, In's p orbital along the axis of Vzz holds 0.73 electrons, and the two across it 0.82 each on average. These counts move charge from anions to cations, so they compare only between sites with like neighbours, and to about 0.03 electron. In our tests an imbalance of under 0.2 electron followed the gradient poorly."]}, "run_times": {"this_property": ["r²SCAN single point with electric field gradients, 2 runs (9 atoms): 28 s (800 k-points) and 50 s (1,470 k-points) on 16 vCPUs (AMD EPYC).", "r²SCAN single point (9 atoms, 384 k-points): 27 s on 16 vCPUs (AMD EPYC).", "Together these used 28 vCPU-minutes."]}}